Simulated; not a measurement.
{"material": "monolayer MoTe₂ on Cu(110)", "family": "contacts to monolayer semiconductors", "design": {"channel": "MoTe2", "contact": "Cu", "face": "(110)"}, "system": "monolayer MoTe₂ on Cu(110)", "channel": "MoTe₂", "contact": "Cu", "contact_structure": "fcc", "contact_face": "(110)", "method": "One unstrained sheet on a slab of the contact, relaxed in r²SCAN+rVV10 by our DFT code, with 0.1 eV of Gaussian smearing, from a structure that the learned potential PET-MAD had chosen and relaxed. The Fermi level and the electrostatic potential are from r²SCAN+rVV10 single points in our DFT code. The work of separation is from r²SCAN+rVV10 single points on the whole and its two parts, in our DFT code. The free sheet's HSE06 band edges, from our DFT code, with corrections for spin–orbit coupling and the k-mesh from r²SCAN+rVV10 in VASP 6.6.1 (our patched build), are placed by the electrostatic potential at the sheet's innermost atoms. The values are the cells' weighted mean. The sheet can shift the work function even of this contact's underside, so that is taken from a single point on each bare slab, with the contact's atoms left in place, in r²SCAN+rVV10 in our DFT code. The change in the vacuum level is counted from that bare underside too, so it includes any change that the sheet makes by moving the contact's top atoms.", "check_against_measurements": {"summary": "Against published spectra of 18 monolayers on clean conductors (such as those of Bruix et al.), hole barriers were 0.20 eV off (root mean square, and 0.64 at worst), and the change from one channel to another 0.13 eV off, while three monolayer transistors' electron barriers (Xing et al. and Liu et al.) were 0.16 to 0.63 eV under the calculated ones. The change from one contact to another is much less sure: in those spectra it was 0.23 eV off, no better than predicting no change (0.20), and in devices, mostly of thicker flakes that were calculated as one sheet, it was 0.34 eV off against 0.42, a gain that rests on one laboratory's series, with only 5 of 14 large calculated changes measured at half their size or more. One more measured contact gave no result, as its relaxation didn't settle. A later comparison, with one spectrum each of MoSSe, WSSe, PtTe₂, phosphorene, arsenene and PbI₂ (such as that of Sakano et al.), was worse: their hole barriers were 0.38 eV off (0.73 for phosphorene), and a change of channel 0.41 eV, against 0.73 for predicting none. Beyond those, only the dichalcogenides of Mo and W, PtSe₂, InSe and GaSe were compared. The other properties, the metallic compounds and most of the other contacts weren't.", "properties": {"electron barrier": {"bar": "missed, with an error of 0.23 eV in a change of contact in spectra, against 0.20 for predicting no change, though it met the bar in devices and, over all the spectra, for a change of channel", "least_change_taken_as_resolved": "0.45 eV"}, "hole barrier": {"bar": "missed, with an error of 0.23 eV in a change of contact in spectra, against 0.20 for predicting no change, though it met the bar in devices and, over all the spectra, for a change of channel", "least_change_taken_as_resolved": "0.45 eV"}}, "failed": {"a barrier's change between two contacts, against spectra": "an error in a change of 0.23 eV, against a bar of 0.40 and 0.20 for predicting no change, though it beat that against devices"}}, "limits": "This is an ideal, clean and static contact to an undoped sheet, unlike a metal that is evaporated straight onto one. The free sheet's edges are moved rigidly, which leaves out the contact's screening of the gap and the mixing of their states. Barriers read from transistors can be far lower. Only pure Fe, Co and Ni have spin, and no charge density wave is looked for, though a contact's free top layer can relax into one. A thin slab's work function and the change in its vacuum level swing with its thickness, and the sheet can settle differently on each slab. Here the two slabs' changes are 0.32 eV apart (7.2% of the work function).", "caution": "Some of these results are doubtful; see the notes after them.", "definitions": "The electron barrier is the sheet's conduction edge less the Fermi level, and the hole barrier the Fermi level less its valence edge. The spacing is between the two facing planes of atoms. The work of separation parts the two without letting either relax.", "free_sheet": {"structure": "2H", "lattice_A": [3.539, 3.539], "ionisation_energy_eV": 5.079, "electron_affinity_eV": 3.703}, "values": {"electron_barrier_eV": 0.492, "hole_barrier_eV": 0.884, "work_function_of_slab_underside_eV": 4.486, "vacuum_level_change_on_adding_sheet_eV": -0.315, "rigid_work_of_separation_J_per_m2": 1.031, "spacing_between_outer_planes_A": 2.421}, "cells": [{"contact_thickness": "7 planes", "contact_strains": [-0.0062, -0.0263], "area_A2": 43.38, "weight": 0.5, "values": {"electron_barrier_eV": 0.55, "hole_barrier_eV": 0.826, "work_function_of_slab_underside_eV": 4.388, "vacuum_level_change_on_adding_sheet_eV": -0.154, "rigid_work_of_separation_J_per_m2": 1.055, "spacing_between_outer_planes_A": 2.44}, "largest_force_eV_per_A": 0.022, "structure_from_learned_potential": {"cell_A": [[3.539, 0.0, 0.0], [-0.0, 12.259, 0.0], [0.0, 0.0, 27.62]], "symbols": ["Mo", "Te", "Te", "Mo", "Te", "Te", "Mo", "Te", "Te", "Mo", "Te", "Te", "Cu", "Cu", "Cu", "Cu", "Cu", "Cu", "Cu", "Cu", "Cu", "Cu", "Cu", "Cu", "Cu", "Cu", "Cu", "Cu", "Cu", "Cu", "Cu", "Cu", "Cu", "Cu", "Cu", "Cu", "Cu", "Cu", "Cu", "Cu", "Cu", "Cu", "Cu", "Cu", "Cu", "Cu", "Cu"], "positions_A": [[2.628, 4.693, 18.78], [2.656, 6.727, 20.595], [2.669, 6.757, 17.006], [4.427, 7.771, 18.816], [4.413, 9.807, 20.62], [4.404, 9.812, 17.028], [2.642, 10.831, 18.822], [2.66, 12.888, 20.592], [2.676, 12.863, 17.001], [4.429, 13.904, 18.789], [4.403, 15.939, 20.578], [4.381, 15.939, 16.958], [-0.016, 0.013, 14.542], [0.008, 2.462, 14.553], [0.012, 4.897, 14.547], [-0.02, 7.34, 14.536], [0.013, 9.805, 14.535], [1.767, 11.037, 13.308], [1.764, 1.233, 13.31], [1.779, 3.678, 13.306], [1.763, 6.122, 13.308], [1.768, 8.578, 13.307], [3.539, 9.807, 12.041], [3.539, 12.259, 12.041], [3.539, 2.452, 12.041], [3.539, 4.904, 12.041], [3.539, 7.355, 12.041], [1.769, 8.581, 10.746], [1.769, 11.033, 10.746], [1.769, 1.226, 10.746], [1.769, 3.678, 10.746], [1.769, 6.129, 10.746], [3.539, 7.355, 9.492], [3.539, 9.807, 9.492], [3.539, 0.0, 9.492], [3.539, 2.452, 9.492], [3.539, 4.904, 9.492], [1.769, 6.129, 8.167], [1.769, 8.581, 8.167], [1.769, 11.033, 8.167], [1.769, 1.226, 8.167], [1.769, 3.678, 8.167], [0.0, 4.904, 7.0], [0.0, 7.355, 7.0], [0.0, 9.807, 7.0], [0.0, 0.0, 7.0], [0.0, 2.452, 7.0]]}, "structure_after_dft": {"cell_A": [[3.539, 0.0, 0.0], [-0.0, 12.259, 0.0], [0.0, 0.0, 27.62]], "symbols": ["Mo", "Te", "Te", "Mo", "Te", "Te", "Mo", "Te", "Te", "Mo", "Te", "Te", "Cu", "Cu", "Cu", "Cu", "Cu", "Cu", "Cu", "Cu", "Cu", "Cu", "Cu", "Cu", "Cu", "Cu", "Cu", "Cu", "Cu", "Cu", "Cu", "Cu", "Cu", "Cu", "Cu", "Cu", "Cu", "Cu", "Cu", "Cu", "Cu", "Cu", "Cu", "Cu", "Cu", "Cu", "Cu"], "positions_A": [[2.612, 4.701, 18.772], [2.66, 6.725, 20.596], [2.68, 6.771, 17.0], [4.438, 7.768, 18.819], [4.401, 9.806, 20.624], [4.386, 9.814, 17.035], [2.626, 10.833, 18.832], [2.662, 12.893, 20.595], [2.682, 12.851, 16.994], [4.438, 13.894, 18.788], [4.389, 15.944, 20.564], [4.364, 15.937, 16.95], [-0.016, 0.017, 14.552], [0.003, 2.467, 14.558], [0.026, 4.894, 14.556], [-0.028, 7.335, 14.553], [0.024, 9.803, 14.555], [1.772, 11.038, 13.321], [1.762, 1.236, 13.314], [1.784, 3.678, 13.307], [1.763, 6.12, 13.315], [1.771, 8.576, 13.322], [3.539, 9.807, 12.041], [3.539, 12.259, 12.041], [3.539, 2.452, 12.041], [3.539, 4.904, 12.041], [3.539, 7.355, 12.041], [1.769, 8.581, 10.746], [1.769, 11.033, 10.746], [1.769, 1.226, 10.746], [1.769, 3.678, 10.746], [1.769, 6.129, 10.746], [3.539, 7.355, 9.495], [3.539, 9.807, 9.495], [3.539, 0.0, 9.495], [3.539, 2.452, 9.495], [3.539, 4.904, 9.495], [1.769, 6.129, 8.161], [1.769, 8.581, 8.161], [1.769, 11.033, 8.161], [1.769, 1.226, 8.161], [1.769, 3.678, 8.161], [0.0, 4.904, 6.992], [0.0, 7.355, 6.992], [0.0, 9.807, 6.992], [0.0, 0.0, 6.992], [0.0, 2.452, 6.992]]}}, {"contact_thickness": "8 planes", "contact_strains": [-0.0062, -0.0263], "area_A2": 43.38, "weight": 0.5, "values": {"electron_barrier_eV": 0.434, "hole_barrier_eV": 0.942, "work_function_of_slab_underside_eV": 4.583, "vacuum_level_change_on_adding_sheet_eV": -0.476, "rigid_work_of_separation_J_per_m2": 1.006, "spacing_between_outer_planes_A": 2.403}, "largest_force_eV_per_A": 0.029, "structure_from_learned_potential": {"cell_A": [[3.539, 0.0, 0.0], [-0.0, 12.259, 0.0], [0.0, 0.0, 28.906]], "symbols": ["Mo", "Te", "Te", "Mo", "Te", "Te", "Mo", "Te", "Te", "Mo", "Te", "Te", "Cu", "Cu", "Cu", "Cu", "Cu", "Cu", "Cu", "Cu", "Cu", "Cu", "Cu", "Cu", "Cu", "Cu", "Cu", "Cu", "Cu", "Cu", "Cu", "Cu", "Cu", "Cu", "Cu", "Cu", "Cu", "Cu", "Cu", "Cu", "Cu", "Cu", "Cu", "Cu", "Cu", "Cu", "Cu", "Cu", "Cu", "Cu", "Cu", "Cu"], "positions_A": [[2.628, 4.691, 20.068], [2.655, 6.726, 21.882], [2.669, 6.755, 18.293], [4.426, 7.769, 20.102], [4.413, 9.806, 21.906], [4.404, 9.81, 18.314], [2.642, 10.829, 20.108], [2.659, 12.885, 21.879], [2.674, 12.862, 18.289], [4.428, 13.902, 20.077], [4.403, 15.937, 21.866], [4.381, 15.937, 18.247], [-0.016, 0.013, 15.827], [0.008, 2.462, 15.838], [0.012, 4.897, 15.832], [-0.02, 7.34, 15.82], [0.012, 9.805, 15.819], [1.767, 11.037, 14.591], [1.764, 1.233, 14.593], [1.779, 3.678, 14.589], [1.763, 6.122, 14.59], [1.768, 8.578, 14.589], [3.539, 9.807, 13.322], [3.539, 12.259, 13.322], [3.539, 2.452, 13.322], [3.539, 4.904, 13.322], [3.539, 7.355, 13.322], [1.769, 8.581, 12.032], [1.769, 11.033, 12.032], [1.769, 1.226, 12.032], [1.769, 3.678, 12.032], [1.769, 6.129, 12.032], [3.539, 7.355, 10.76], [3.539, 9.807, 10.76], [3.539, 0.0, 10.76], [3.539, 2.452, 10.76], [3.539, 4.904, 10.76], [1.769, 6.129, 9.489], [1.769, 8.581, 9.489], [1.769, 11.033, 9.489], [1.769, 1.226, 9.489], [1.769, 3.678, 9.489], [0.0, 4.904, 8.172], [0.0, 7.355, 8.172], [0.0, 9.807, 8.172], [0.0, 0.0, 8.172], [0.0, 2.452, 8.172], [1.769, 3.678, 7.0], [1.769, 6.129, 7.0], [1.769, 8.581, 7.0], [1.769, 11.033, 7.0], [1.769, 1.226, 7.0]]}, "structure_after_dft": {"cell_A": [[3.539, 0.0, 0.0], [-0.0, 12.259, 0.0], [0.0, 0.0, 28.906]], "symbols": ["Mo", "Te", "Te", "Mo", "Te", "Te", "Mo", "Te", "Te", "Mo", "Te", "Te", "Cu", "Cu", "Cu", "Cu", "Cu", "Cu", "Cu", "Cu", "Cu", "Cu", "Cu", "Cu", "Cu", "Cu", "Cu", "Cu", "Cu", "Cu", "Cu", "Cu", "Cu", "Cu", "Cu", "Cu", "Cu", "Cu", "Cu", "Cu", "Cu", "Cu", "Cu", "Cu", "Cu", "Cu", "Cu", "Cu", "Cu", "Cu", "Cu", "Cu"], "positions_A": [[2.613, 4.697, 19.995], [2.661, 6.722, 21.816], [2.68, 6.767, 18.226], [4.438, 7.767, 20.041], [4.401, 9.804, 21.845], [4.386, 9.811, 18.26], [2.627, 10.83, 20.053], [2.662, 12.892, 21.814], [2.683, 12.848, 18.219], [4.438, 13.896, 20.008], [4.39, 15.941, 21.787], [4.364, 15.935, 18.174], [-0.016, 0.017, 15.811], [0.001, 2.467, 15.824], [0.026, 4.893, 15.823], [-0.03, 7.332, 15.814], [0.022, 9.801, 15.813], [1.772, 11.038, 14.598], [1.759, 1.238, 14.594], [1.785, 3.678, 14.589], [1.761, 6.117, 14.595], [1.77, 8.573, 14.6], [3.539, 9.807, 13.322], [3.539, 12.259, 13.322], [3.539, 2.452, 13.322], [3.539, 4.904, 13.322], [3.539, 7.355, 13.322], [1.769, 8.581, 12.05], [1.769, 11.033, 12.05], [1.769, 1.226, 12.05], [1.769, 3.678, 12.05], [1.769, 6.129, 12.05], [3.539, 7.355, 10.778], [3.539, 9.807, 10.778], [3.539, 0.0, 10.778], [3.539, 2.452, 10.778], [3.539, 4.904, 10.778], [1.769, 6.129, 9.52], [1.769, 8.581, 9.52], [1.769, 11.033, 9.52], [1.769, 1.226, 9.52], [1.769, 3.678, 9.52], [0.0, 4.904, 8.208], [0.0, 7.355, 8.208], [0.0, 9.807, 8.208], [0.0, 0.0, 8.208], [0.0, 2.452, 8.208], [1.769, 3.678, 7.043], [1.769, 6.129, 7.043], [1.769, 8.581, 7.043], [1.769, 11.033, 7.043], [1.769, 1.226, 7.043]]}}], "notes_on_the_results": {"notes": ["the sheet is chemically bound, by over 1 J/m², so mixed states may lie in its gap, and the barriers only say where the free sheet's edges would lie"]}, "run_times": ["starting structure from the learned potential PET-MAD, 2 runs (47 to 52 atoms): 28 to 47 s each on 16 vCPUs (AMD EPYC, Intel Xeon).", "r²SCAN+rVV10 relaxation in our DFT code, 2 runs (47 to 52 atoms): 154 to 201 s each on 16 vCPUs (AMD EPYC).", "r²SCAN+rVV10 single point in our DFT code, 2 runs (47 to 52 atoms): 168 to 342 s each on 16 vCPUs (AMD EPYC, Intel Xeon).", "r²SCAN+rVV10 single points on the whole and its two parts in our DFT code, 2 runs (47 to 52 atoms): 293 to 362 s each on 16 vCPUs (Intel Xeon).", "single point in r²SCAN+rVV10, in our DFT code, 2 runs (35 to 40 atoms): 64 to 173 s each on 8 vCPUs (AMD EPYC, Intel Xeon)."]}